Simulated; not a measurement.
{"formula": "Gd2Zr2O7", "space_group": "Fd-3m", "property": "infrared spectrum", "method": {"name": "r²SCAN, from the harmonic vibrations at Γ and the Born charges, with those charges from Berry phases, and with the electronic permittivity in HSE06", "program": "dft", "known_error": "In our tests of r²SCAN on 200 measured infrared and Raman lines of 41 crystals, half of the frequencies were within 1.6% and nine in ten within 7%, soft ones worst, but no intensity was compared with a measurement; none of those tests was on a magnet."}, "notes": ["By symmetry, the optical modes are A1g + Eg + 4T2g, seen in Raman spectra alone; 7T1u, seen in infrared spectra alone; and 3A2u + 3Eu + 2T1g + 4T2u, seen in neither.", "Only a few kinds of bond are examined in naming a mode's motion, so it may also stretch others.", "The magnetic order has less symmetry than the atoms, and the modes are averaged over its domains, so any splitting that it causes is left out.", "The lines are at their harmonic, transverse frequencies. Stability away from Γ wasn't calculated. Intensities are areas, averaged over directions and for a mole of the formula as it's written. A relative one has the largest as 100, and is null where symmetry forbids the line. Only the main shares of the kinetic energy are given.", "The remaining notes are on the crystal's structure and ground state.", "The gap in r²SCAN is typically 20 to 30% too narrow, by our tests.", "r²SCAN can choose the wrong magnetic order, or give one to a crystal that really has none."], "caution": "Some of these results are doubtful; see the notes after them.", "values": {"infrared_active_lines": 7, "strongest_line_cm-1": 321, "its_intensity_km_per_mol": 5779, "total_intensity_km_per_mol": 13136, "highest_polar_longitudinal_frequency_cm-1": 691, "lines": [{"frequency_cm-1": 39, "symmetry": "T2u", "relative_intensity": null, "raman_active": false, "kinetic_energy": "Gd 99%"}, {"frequency_cm-1": 75, "symmetry": "Eu", "relative_intensity": null, "raman_active": false, "kinetic_energy": "Gd 93%"}, {"frequency_cm-1": 83, "symmetry": "T1u", "relative_intensity": 10, "raman_active": false, "kinetic_energy": "Gd 45%, Zr 37%, O 18%"}, {"frequency_cm-1": 112, "symmetry": "T1u", "relative_intensity": 14, "raman_active": false, "kinetic_energy": "Gd 76%"}, {"frequency_cm-1": 116, "symmetry": "Eu", "relative_intensity": null, "raman_active": false, "kinetic_energy": "O 61%, Zr 38%"}, {"frequency_cm-1": 131, "symmetry": "T2u", "relative_intensity": null, "raman_active": false, "kinetic_energy": "Zr 95%"}, {"frequency_cm-1": 184, "symmetry": "T1u", "relative_intensity": 53, "raman_active": false, "kinetic_energy": "Zr 47%, O 39%"}, {"frequency_cm-1": 197, "symmetry": "T1u", "relative_intensity": 0, "raman_active": false, "kinetic_energy": "O 91%"}, {"frequency_cm-1": 216, "symmetry": "A2u", "relative_intensity": null, "raman_active": false, "kinetic_energy": "Gd 85%"}, {"frequency_cm-1": 238, "symmetry": "T1g", "relative_intensity": null, "raman_active": false, "kinetic_energy": "O 100%"}, {"frequency_cm-1": 296, "symmetry": "T2u", "relative_intensity": null, "raman_active": false, "kinetic_energy": "O 97%"}, {"frequency_cm-1": 297, "symmetry": "A2u", "relative_intensity": null, "raman_active": false, "kinetic_energy": "Zr 96%"}, {"frequency_cm-1": 303, "symmetry": "T2g", "relative_intensity": null, "raman_active": true, "kinetic_energy": "O 100%"}, {"frequency_cm-1": 321, "symmetry": "T1u", "relative_intensity": 100, "raman_active": false, "kinetic_energy": "O 50%, Zr 44%"}, {"frequency_cm-1": 325, "symmetry": "Eg", "relative_intensity": null, "raman_active": true, "kinetic_energy": "O 100%"}, {"frequency_cm-1": 359, "symmetry": "A2u", "relative_intensity": null, "raman_active": false, "kinetic_energy": "O 88%"}, {"frequency_cm-1": 384, "symmetry": "T1u", "relative_intensity": 21, "raman_active": false, "kinetic_energy": "O 81%, Zr 17%", "motion": "stretches Zr–O"}, {"frequency_cm-1": 395, "symmetry": "Eu", "relative_intensity": null, "raman_active": false, "kinetic_energy": "Zr 60%, O 34%", "motion": "stretches Zr–O"}, {"frequency_cm-1": 399, "symmetry": "T2g", "relative_intensity": null, "raman_active": true, "kinetic_energy": "O 100%"}, {"frequency_cm-1": 496, "symmetry": "A1g", "relative_intensity": null, "raman_active": true, "kinetic_energy": "O 100%"}, {"frequency_cm-1": 511, "symmetry": "T1u", "relative_intensity": 29, "raman_active": false, "kinetic_energy": "O 91%", "motion": "stretches Zr–O"}, {"frequency_cm-1": 521, "symmetry": "T2g", "relative_intensity": null, "raman_active": true, "kinetic_energy": "O 100%"}, {"frequency_cm-1": 577, "symmetry": "T1g", "relative_intensity": null, "raman_active": false, "kinetic_energy": "O 100%", "motion": "stretches Zr–O"}, {"frequency_cm-1": 588, "symmetry": "T2u", "relative_intensity": null, "raman_active": false, "kinetic_energy": "O 98%", "motion": "stretches Zr–O"}, {"frequency_cm-1": 769, "symmetry": "T2g", "relative_intensity": null, "raman_active": true, "kinetic_energy": "O 100%", "motion": "stretches Zr–O"}]}, "structure": {"origin_choice": 2, "cell": {"a": 10.572}, "sites": [["Gd", "16c", 0, 0, 0], ["Zr", "16d", 0.5, 0.5, 0.5], ["O", "8a", 0.125, 0.125, 0.125], ["O", "48f", 0.4122, 0.125, 0.125]], "relaxed_in": "r²SCAN", "starting_structure": "a calculated one from the Materials Project"}, "ground_state": {"method": "r²SCAN", "program": "dft", "energy_above_hull_meV_per_atom": 19, "magnetic_order": "antiferromagnetic"}, "notes_on_the_results": {"notes": ["The field's k-mesh was a little too coarse. So HSE06's response is corrected by half of the change that PBEsol shows from that mesh to a converged one, since HSE06's electronic permittivity changed by about that share in our tests. Uncorrected, the mean electronic permittivity is 4.12. In our tests HSE06's electronic permittivity was 5% below the measured one in MnO, and 7 to 25% below PBEsol+U's in four oxides.", "The Born charges, as means over directions and each element's atoms, are 4.04 for Gd, 5.62 for Zr and −2.76 for O. A line's dipole needn't follow from the mean Born charges, since their principal values run from −3.87 to −1.95 for O. A flat surface's strongest phonon polariton, at which the permittivity is −1, lies at 644 cm⁻¹.", "The remaining notes are on the crystal's structure and ground state.", "Learned potentials relaxed some other structures of this formula and put them higher, and DFT didn't calculate them, so one may still be lower."]}, "run_times": {"this_property": ["r²SCAN finite-difference Γ-point phonons with their ground state (22 atoms, 3×3×3 k-mesh, spin-polarised): 39 s on one H100 GPU.", "r²SCAN single point with Berry-phase polarisation, 11 runs (22 atoms, 3×3×3 k-mesh, spin-polarised): 51 s to 6.4 min each on 4 vCPUs, summing to 30 min.", "r²SCAN single point with Berry-phase polarisation, 2 runs (22 atoms, 3×3×3 k-mesh, spin-polarised): 44 to 55 s each on 16 vCPUs (AMD EPYC).", "HSE06 single point (22 atoms, 2×2×2 k-mesh, spin-polarised): 22 s on 16 vCPUs (AMD EPYC).", "HSE06 DFPT permittivity and Born charges with their ground state (22 atoms, 2×2×2 k-mesh, spin-polarised): 15 min on 16 vCPUs (AMD EPYC).", "PBEsol single point, 2 runs (22 atoms, spin-polarised): 12 s (3×3×3 k-mesh) and 40 s (5×5×5 k-mesh) on 4 vCPUs (Intel Xeon).", "PBEsol single point with band energies (22 atoms, 5×5×5 k-mesh, bands at 52 k-points, spin-polarised): 20 s on 16 vCPUs (Intel Xeon 6975P-C).", "PBEsol single point with band energies (22 atoms, 5×5×5 k-mesh, bands at 4 k-points, spin-polarised): 43 s on 4 vCPUs (Intel Xeon Platinum 8259CL).", "PBEsol DFPT permittivity and Born charges with their ground state (22 atoms, 2×2×2 k-mesh, spin-polarised): 3.0 min on 4 vCPUs (Intel Xeon 6975P-C).", "PBEsol DFPT permittivity and Born charges with their ground state (22 atoms, 4×4×4 k-mesh, spin-polarised): 3.9 min on 16 vCPUs (Intel Xeon).", "Together these used 7.9 vCPU-hours and 39 s of an H100."]}}